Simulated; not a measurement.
{"step": "CH3NH2* → CH3* + NH2*", "face": "NiAl(110)", "about": "Part of a network of reactions for the thermal atomic layer deposition of NiAl on itself. The slab was cut from the crystal at rev-vdW-DF2's lattice (a = 2.881 Å), and is 6.2 Å thick, with its lowest 50% of atoms held and Al and Ni outermost. In rev-vdW-DF2 it had the lowest surface energy of 8 endings of 5 low-index faces that aren't polar, each in its smallest cell, at chemical potentials midway between those of the film's equilibria with its two neighbouring solids. In rev-vdW-DF2's tests of this slab with Cl, CO and an adatom, a finer k-mesh than the energies' moved an energy of adsorption by up to 0.02 eV (1.2%), a wider cell (where the site was the same) by 0.01 eV (1.1%), and more held layers by 0.04 eV (2.9%), where the percentages are of those energies' mean size.", "method": "Plane-wave PAW DFT in our DFT code. rev-vdW-DF2 made the structures and vibrations, from starts that learned potentials proposed, and r²SCAN+rVV10, optB88-vdW and RPBE are single points on those structures. optB88-vdW is close kin to rev-vdW-DF2, so their agreement shows little, and RPBE has no dispersion, so it binds large fragments too weakly. A star marks what is adsorbed. Each fragment is alone in its cell on a clean face, where a film that grows is crowded and rough. Energies are electronic, with no zero-point energy unless they say so. The slab is Al32Ni32, with its lowest 32 atoms held, in a cell of 0.94 nm² by 22.5 Å, with a dipole correction. Its k-mesh is 2×2 shifted for structures and 3×3 for energies, which are extrapolated from a Gaussian smearing of 0.2 eV. Each energy had a search for lower electronic states. rev-vdW-DF2's also tested for a magnet, and the other methods have spin only where it found one. Wavenumbers are with the slab held still, so by the reduced mass the stretch of a bond to one of its atoms is too low, by up to about half where that atom is much the lighter. Reactants and products are each at their lowest found, and apart, from runs that aren't among those timed here. Free molecules and solids were relaxed in rev-vdW-DF2 too, in cells and meshes of their own, and each method has one cutoff for them and the slab. Atoms count as bonded within 1.22 times the sum of their covalent radii plus 0.1 Å, and hollows of different stacking aren't told apart.", "search": "The learned potential PET-MAD began 18 scans and 40 guesses with the bonds half made, and refined the lowest, which it also tried at 24 other places. Another learned potential climbed from 32 copies of the lowest tops. DFT tried 3 of the lowest paths, and a lower one may exist. Moves between sites and conformers are taken to be faster than the step. One calculator jumped between all these structures, which is the likely cause of any warning on its trajectory's energy.", "known_errors": ["Against 15 barriers of small molecules on Ru, Rh, Ir and NiAl, derived from measurements (three are those of functionals that match molecular beams, one of them RPBE), the mean absolute error was 0.41 eV (46% of the mean size) in rev-vdW-DF2, 0.50 (55%) in r²SCAN+rVV10, 0.35 (39%) in optB88-vdW and 0.16 (18%) in RPBE. On average rev-vdW-DF2 put the 7 from the gas 0.56 eV (77%) too low, the 5 splittings on the surface 0.29 eV (31%) too low and the 3 recombinations 0.28 eV (22%) too high. In rev-vdW-DF2, 29 differences between them of over 0.2 eV (0.87 on average) were 58% off, and 86% had the right sign. So rev-vdW-DF2 missed our pass mark (0.2 eV and 25%, with differences under 50% off and 85% right in sign). RPBE met it. Trends between faces are barely tested. No measured case had a halogen, a precursor or a large ligand, or was on Mo or a silicide.", "A random 162 steps were searched again on PET-MAD alone, about three times as hard and from another seed. In rev-vdW-DF2 its top was over 0.1 eV lower (about 14% of a typical barrier) in 24, and that much higher in 11. Only 10 of the lower ones were converged saddles that lead to the products, and those were at most 0.5 eV lower.", "As a test of the program alone, VASP made r²SCAN+rVV10 single points on the same structures for 1099 steps of smaller fragments without spin. Its barriers differed from our DFT code's by a mean 0.004 eV (0.6% of their mean size), and by at most 0.03."], "outcome": "The top is a saddle that was converged on DFT's forces, with a negative curvature along its mode. DFT relaxations from its two sides gave the structures before and after it. Those could stop at 0.05 eV/Å, so either may be a shelf and no true minimum.", "top_above_the_reactants_eV": {"rev-vdW-DF2": 2.17, "r²SCAN+rVV10": 2.12, "optB88-vdW": 2.11, "RPBE": 2.19, "range": "0.08 eV, 4% of their mean size (0.06 eV without RPBE)"}, "top_above_the_free_molecule_eV": {"rev-vdW-DF2": 1.09, "r²SCAN+rVV10": 0.92, "optB88-vdW": 1.0, "RPBE": 1.66, "range": "0.74 eV, 63% of their mean size (0.17 eV without RPBE)", "signs": "agree"}, "reaction_energy_eV": {"rev-vdW-DF2": 0.37, "r²SCAN+rVV10": 0.24, "optB88-vdW": 0.37, "RPBE": 0.64, "range": "0.40 eV, 99% of their mean size (0.13 eV without RPBE)", "signs": "agree"}, "rates": {"about": "By transition-state theory, at kT/h over the highest in free energy of the top and the two sides, with no tunnelling, diffusion or count of equivalent paths. Where two fragments meet, a constant is per site, and is to be multiplied by both coverages. The adsorbate's atoms vibrate harmonically on a rigid slab, with imaginary modes and those under 50 cm⁻¹ raised to that, which understates the entropy of what is loosely bound.", "°C": [200, 300, 400], "forward": {"rev-vdW-DF2_zero_point_change_to_the_top_eV": -0.22, "rev-vdW-DF2_prefactor_over_the_top_at_300_°C_per_s": "7.3e+13", "log10_rate_constant_per_s": {"rev-vdW-DF2": [-7.2, -3.3, -0.6], "r²SCAN+rVV10": [-6.5, -2.8, -0.2], "optB88-vdW": [-6.5, -2.8, -0.2], "RPBE": [-7.3, -3.4, -0.7], "range": [0.8, 0.6, 0.5], "range_without_RPBE": [0.7, 0.5, 0.4]}}, "backward": {"rev-vdW-DF2_zero_point_change_to_the_top_eV": -0.04, "rev-vdW-DF2_prefactor_over_the_top_at_300_°C_per_s": "4.3e+14", "log10_rate_constant_per_s": {"rev-vdW-DF2": [-4.3, -0.9, 1.5], "r²SCAN+rVV10": [-5.0, -1.5, 1.0], "optB88-vdW": [-3.6, -0.3, 2.0], "RPBE": [-1.6, 1.3, 3.4], "range": [3.4, 2.8, 2.4], "range_without_RPBE": [1.4, 1.2, 1.0]}}, "from_the_gas": {"about": "Of an ideal gas that is trapped at every collision, and then either leaves or takes this step, on 15 sites a nm².", "collisions_per_site_and_s_at_10_Pa": [14000.0, 13000.0, 12000.0], "log10_chance_per_collision": {"rev-vdW-DF2": [-13.1, -11.1, -9.6], "r²SCAN+rVV10": [-11.3, -9.6, -8.3], "optB88-vdW": [-12.2, -10.3, -8.9], "RPBE": [-19.2, -16.1, -13.8], "range": [7.9, 6.5, 5.5], "range_without_RPBE": [1.8, 1.5, 1.3]}}}, "in_rev-vdW-DF2": {"apart": {"CH3NH2*": "N to 1 Al", "CH3*": "C to 1 Al and 2 Ni", "NH2*": "N to 2 Al"}, "along_the_path": {"before": {"eV_against_the_top_on_the_structures_mesh": -2.16, "parting_C1–N5_Å": 1.48, "bonded": "N to 1 Al"}, "top": {"eV_against_the_top_on_the_structures_mesh": 0.0, "parting_C1–N5_Å": 2.39, "bonded": "N to 1 Al and 1 Ni"}, "after": {"eV_against_the_top_on_the_structures_mesh": -1.67, "parting_C1–N5_Å": 3.66, "bonded": "C to 1 Ni; N to 1 Al and 1 Ni"}}, "at_the_top": {"bonds_to_the_slab_Å": {"N5–Al(s)": [1.92], "N5–Ni(s)": [2.29]}, "own_bonds_Å": {"C1–H2": 1.09, "C1–H3": 1.09, "C1–H4": 1.09, "N5–H6": 1.02, "N5–H7": 1.02}, "bader_charge_e": -0.5, "bader_charges_e": {"C1": -0.08, "H2": 0.05, "H3": 0.04, "H4": 0.04, "N5": -1.29, "H6": 0.37, "H7": 0.37}, "work_function_eV": {"clean": 4.89, "with_it": 4.25}, "d_band_centre_of_the_bonded_atoms_when_clean_eV": -1.53, "moment_of_the_cell_μB": 0.44, "largest_move_of_a_slab_atom_Å": 0.13, "wavenumbers_cm-1": "481i 51 69 82 123 150 406 470 491 573 649 672 781 1357 1363 1489 3009 3179 3182 3366 3471", "structure_Å": "C1 0.00 0.00 3.36; H2 0.23 -1.05 3.23; H3 -0.62 0.29 4.21; H4 0.69 0.73 2.94; N5 -1.69 0.11 1.68; H6 -2.04 -0.68 2.22; H7 -1.98 0.98 2.12; Al(s) -0.58 0.04 0.11; Ni(s) -3.14 0.06 -0.10"}}, "notes": ["No barrier was sought between the gas and its adsorbed state."], "run_times": ["a search for a fragment's poses with the learned potential PET-MAD (71 atoms): 116 s on 16 vCPUs (AMD EPYC).", "a search for a step's saddles with the learned potential PET-MAD (71 atoms): 1,200 s on 16 vCPUs (AMD EPYC).", "rev-vdW-DF2 search for a saddle and its ends in our DFT code, with the learned potential PET-MAD choosing the steps, 3 runs (71 atoms): 371 to 737 s each on 16 vCPUs (AMD EPYC).", "rev-vdW-DF2 relaxation of a slab in our DFT code (64 atoms): 23 s on 16 vCPUs (AMD EPYC).", "rev-vdW-DF2 single point on a slab in our DFT code, with a search for lower electronic states, 4 runs (64 to 71 atoms): 11 to 282 s each on 16 vCPUs (AMD EPYC).", "r²SCAN+rVV10 single point on a slab in our DFT code, with a search for lower electronic states, 3 runs (64 to 71 atoms): 71 to 259 s each on 16 vCPUs (AMD EPYC).", "optB88-vdW single point on a slab in our DFT code, with a search for lower electronic states, 3 runs (64 to 71 atoms): 18 to 193 s each on 16 vCPUs (AMD EPYC).", "RPBE single point on a slab in our DFT code, with a search for lower electronic states, 3 runs (64 to 71 atoms): 17 to 115 s each on 16 vCPUs (AMD EPYC).", "searches for saddles and their ends with a learned potential, and not DFT (71 atoms): 32 s on one shared H100.", "rev-vdW-DF2 force constants of an adsorbate by finite differences in our DFT code, 4 runs (71 atoms): 162 to 516 s each on 16 vCPUs (AMD EPYC)."]}